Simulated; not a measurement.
{"formula": "HgCrCl3", "space_group": "R-3", "property": "orbital make-up of the electronic states", "method": {"name": "r²SCAN+U+rVV10 (U = 1 eV on Cr), with Löwdin's projections of the states", "program": "our DFT code", "known_error": "In our tests on eleven compounds of Cr to Ni, VASP's U, which acts on other orbitals than our DFT code's, gave the d states 1 to 9 points more of the valence edge, in one made the lowest empty state another band's, and moved the d states' centre up by up to 0.4 eV and the anion's p down by up to 0.6 in the five where those were compared, while another choice of orbitals often changes a share by 10 to 60% of itself."}, "notes": ["Our DFT code projects the states on free atoms' orbitals, made orthogonal by Löwdin's method, and our own script averages over energy, so counts and shares are approximate.", "A shell's centre is the mean energy of the middle 80% of its filled states, over all its element's atoms, and its marks are the means around their 10% and 90% points. Its count includes its share of the bonds, so a formally empty shell has one too.", "Energies are from the Fermi level, and states are counted down to −17 eV. A shell may have gaps between its marks, so its centre is a mean and needn't be a level. Weight in a distant band can pull a mark far out, and the centre too.", "The U lowers the filled states of the shell that it acts on and raises the empty ones, so these figures depend on its size.", "Densities of states are of both spins, and are converged to about 5%, except beside narrow peaks and in dips. Those at the Fermi level are averaged over about 0.1 eV, so beside a steep edge they take in its tail.", "The rest of the states lies in shells that aren't named, such as most elements' outer s, or in no orbital, as between the atoms. Most metals' empty p shells aren't projected on, so their neighbours' counts and shares take in part of that weight.", "These states are calculated without spin–orbit coupling, which would split Hg 5d.", "The remaining notes are on the crystal's structure and ground state.", "r²SCAN+U+rVV10 can choose the wrong magnetic order, or give one to a crystal that really has none."], "caution": "The crystal's structure or ground state is in some doubt; see the notes after the results.", "structure": {"cell": {"a": 5.936, "c": 26.228}, "sites": [["Hg", "6c", 0, 0, 0.1641], ["Cr", "6c", 0, 0, 0.3331], ["Cl", "18f", 0.001, 0.3523, 0.0514]], "relaxed_in": "r²SCAN+U+rVV10 (U = 1 eV on Cr)", "starting_structure": "a calculated one from the Alexandria database"}, "values": {"filled_shells": {"Hg 5d": {"electrons_per_atom": 10.0, "centre_eV": -5.63, "lower_mark_eV": -5.9, "upper_mark_eV": -5.3}, "Cr 3d": {"electrons_per_atom": 4.4, "centre_eV": -4.76, "lower_mark_eV": -6.7, "upper_mark_eV": -3.1}, "Cl 3p": {"electrons_per_atom": 5.4, "centre_eV": -4.99, "lower_mark_eV": -6.7, "upper_mark_eV": -3.3}}, "states_at_the_fermi_level_per_eV_per_atom": null, "mean_states_per_eV_per_atom_in_ranges_from_the_fermi_level": {"−1.5 to 0 eV": 0.078, "−0.3 to 0 eV": 0.042, "0 to 0.3 eV": 1.33, "0 to 1.5 eV": 0.53}, "shares_at_the_fermi_level_percent": {"Cr 3d": 59, "Cl 3p": 32, "the rest": 10}, "states_at_the_fermi_level_per_eV_per_atom_of_its_element": null}, "ground_state": {"method": "r²SCAN+U+rVV10", "program": "our DFT code", "energy_above_hull_meV_per_atom": 78, "magnetic_order": "ferromagnetic", "kind_of_order_is_decided_in_this_method": false}, "notes_on_the_results": {"notes": ["No value is given for the states at the Fermi level, since the states vary too steeply with energy there for an average to describe them.", "Within 1.5 eV of the Fermi level the density of states, per eV and atom and averaged over about 0.1 eV, is highest (1.40) at +0.15 eV. It stays above half of that from +0.03 to +0.33 eV. Unaveraged, it is under 0.002, as in a gap or a very light band, from about +0.29 to +0.89 eV.", "The remaining notes are on the crystal's structure and ground state.", "The magnetic order is undecided, since the lowest states are too close to rank with confidence.", "The electrons with a U may settle in several states, and this is the lowest that a search found in this cell.", "The crystal comes out as a metal with its U, which suits insulators: a U favours moments, and an order of charges or orbitals that would open a gap can be missed."]}, "run_times": {"this_property": ["Our DFT code, r²SCAN+U+rVV10 single point with density of states (10 atoms, 7×7×7 k-mesh, 13×13×13 k-mesh for the density of states, spin-polarised): 2.0 min on 16 vCPUs (Intel Xeon)."]}}